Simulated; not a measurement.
{"formula": "SrMn2As2", "space_group": "P-3m1", "property": "sound speeds, the Debye temperature, and rough estimates of the thermal conductivity", "method": {"name": "Christoffel's equation for sound, starting from the crystal as relaxed in PBEsol", "program": "dft", "run_in": "PBEsol", "by_quantity": ["Debye temperature, longitudinal speed of sound, transverse speed of sound: PBEsol, from the elastic constants"], "in_general": "The elastic constants, from strained cells in the ground state's own method, give the speeds and the Debye temperature. Cahill's model gives the conductivity of a glass, and Slack's formula a rough one for the crystal, with no scattering calculated and the anharmonicity guessed from Poisson's ratio. In our test on 51 measured crystals, with r²SCAN's elastic constants, Slack's was typically off by a factor of 2.6, either way. The ground state's own program gives the stresses. Our own scripts fit the elastic constants to them, and apply the published formulas."}, "values": {"longitudinal_sound_speed_of_a_polycrystal_in_km/s": 4.27, "shear_sound_speed_of_a_polycrystal_in_km/s": 2.48, "Debye_mean_of_the_sound_speeds_in_km/s": 2.71, "highest_sound_speed_in_any_direction_in_km/s": 4.75, "lowest_sound_speed_in_any_direction_in_km/s": 1.96, "acoustic_impedance_of_a_polycrystal_in_MRayl": 23.4, "Debye_temperature_from_the_elastic_constants_in_K": 292, "least_lattice_thermal_conductivity_at_300_K_by_Cahill's_model_in_W/(m_K)": 0.63, "lattice_thermal_conductivity_at_300_K_by_Slack's_formula_in_W/(m_K)": null}, "structure": {"cell": {"a": 4.114, "c": 7.175}, "sites": [["Sr", "1a", 0, 0, 0], ["Mn", "2d", "1/3", "2/3", 0.3902], ["As", "2d", "1/3", "2/3", 0.722]], "relaxed_in": "PBEsol", "starting_structure": "a calculated one from the Materials Project"}, "notes_on_the_results": {"notes": ["Sound, from the elastic constants by the DFT code's PBEsol: in a polycrystal 4.27 km/s lengthwise and 2.48 in shear, from a bulk modulus of 55.0 GPa, a shear modulus of 33.7 GPa and a density of 5.48 g/cm³. Its acoustic impedance is 23.4 MRayl.", "The three waves' speeds in km/s are 4.09, 3.02 and 1.96 along a; 4.63, 2.78 and 2.78 along c. Over all directions they range from 1.96 to 4.75.", "Debye temperature: 292 K, from a mean speed of 2.71 km/s, which is over the single crystal's directions and weights the slowest waves most.", "Cahill's model gives 0.63 W/(m K) at 300 K for the conductivity that its lattice would have as a glass, which is roughly the least that it could have.", "In PBEsol it is a metal, whose electrons carry and scatter heat, so Slack's estimate is left out."]}, "run_times": {"this_calculation": ["PBEsol relaxation in a fixed cell for the elastic constants, 5 runs (5 atoms, 2,890 k-points, spin-polarised): from 39 s (3 steps) to 3.1 min (5 steps) on 16 vCPUs (AMD EPYC), summing to 10 min."]}}